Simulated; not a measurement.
{"formula": "Fr3UF7", "space_group": "Cm", "property": "relaxed structure and formation energy", "method": {"name": "r²SCAN+U (U = 1 eV on uranium)", "program": "dft", "known_error": "On oxides and halides of Ce and uranium in our tests, it missed measured formation enthalpies by 0.04 eV per atom on average."}, "notes": ["DFT took every step of the relaxation. No distortion of lower symmetry was looked for, except any that an order of spins or orbitals brings, so the crystal may be unstable against one.", "The values with spin–orbit coupling rest on a further run, with no atom moved and the spins started along c. All the others leave it out.", "The hull is built from a list of measured and predicted phases of these elements, in the same method. Most of those were relaxed by a learned potential and then loosely by DFT, which in a few left the potential's cell as it was.", "The energies of the metals with a U, and of O₂, F₂ and Cl₂, each have a shift that is fitted to measured formation enthalpies.", "In our tests on fluorides of Cr and Co, the method favoured the metal's higher valence by about 0.2 eV per metal atom, which bears on the energy above the hull.", "A label such as Fr1 counts that element's sites, in the structure's order.", "Our list of phases has no other structure of this formula, so none was compared.", "Nearly all the compounds of Fr from which the hull is built are copies of like elements' compounds, so a missing competing phase is likelier than usual.", "The moments on uranium are the spins alone, without the orbital moment, which opposes the spin and is usually as large or larger. The real moments on uranium, and their order, may be quite different, or they may vanish.", "Francium and uranium have no stable isotopes, so this crystal is radioactive.", "The formation energy isn't corrected for spin–orbit coupling.", "In our tests on UO₂, CeO₂ and CeF₃, the gap in r²SCAN+U was about 1 to 3 eV too narrow (against the measured gaps in Chen and Kaltsoyannis, J. Phys. Chem. C 126, 11426, 2022; Lukens et al., Chemical Science, 2023; and Itoh et al., Journal of Luminescence, 2009).", "With spin–orbit coupling a gap in r²SCAN+U is usually too narrow, so it needn't be nearer the real one than the gap without.", "r²SCAN+U can choose the wrong magnetic order, or give one to a crystal that really has none."], "caution": "Some of these results are doubtful; see the notes after them.", "structure": {"cell": {"a": 10.077, "b": 9.33, "c": 7.661, "beta": 129.8}, "sites": [["Fr", "2a", 0, 0, 0], ["Fr", "4b", 0.0161, 0.2643, 0.5683], ["U", "2a", 0.5518, 0, 0.1143], ["F", "2a", 0.3798, 0, 0.2001], ["F", "2a", 0.708, 0, 1.0053], ["F", "2a", 0.8211, 0, 0.4804], ["F", "4b", 0.1153, 0.2759, 0.2576], ["F", "4b", 0.3812, 0.1511, 0.82]], "relaxed_in": "r²SCAN+U (U = 1 eV on uranium)", "before_relaxation": {"source": "a guess, made by putting other elements into another crystal's structure, with its cell estimated from like compounds, by learned potentials and a fit to DFT's volumes", "space_group": "Cm", "cell": {"a": 9.92, "b": 9.454, "c": 7.559, "beta": 128.02}, "sites": [["Fr", "2a", 0, 0, 0], ["Fr", "4b", 0.009, 0.2649, 0.5698], ["U", "2a", 0.5476, 0, 0.1146], ["F", "2a", 0.3779, 0, 0.2165], ["F", "2a", 0.694, 0, 0.9781], ["F", "2a", 0.8113, 0, 0.4785], ["F", "4b", 0.1145, 0.2727, 0.2572], ["F", "4b", 0.368, 0.1494, 0.8236]]}}, "values": {"formation_energy_eV_per_atom": -3.439, "energy_above_hull_meV_per_atom": 8, "band_gap_eV": 2.1, "gap_is_direct": true, "least_direct_gap_eV": 2.1, "density_g_per_cm3": 6.24, "volume_Å3_per_atom": 25.15, "magnetic_order": "ferromagnetic", "kind_of_order_is_decided_in_this_method": false, "net_moment_μB_per_formula_unit": 2.0, "band_gap_with_spin_orbit_eV": 1.81, "dimensions_of_bonding": 3, "is_polar": true, "nearest_neighbours_Å": {"U–F": 2.2, "Fr–F": 2.95}, "neighbours": {"Fr1": "7 F at 2.97 to 3.44 Å", "Fr2": "7 F at 2.95 to 3.39 Å", "U": "7 F at 2.20 to 2.34 Å [distorted UF₇ pentagonal bipyramid]", "F1, F3, F4 and F5": "1 U at 2.21 to 2.34 Å and 3 Fr at 2.95 to 3.44 Å", "F2": "1 U at 2.20 Å and 3 Fr (1 at 2.97 and 2 at 3.39 Å)"}, "lowest_mixture_of_other_formulas": [{"formula": "Fr2UF6", "space_group": "Cmcm", "share_of_atoms": 0.818, "formation_energy_eV_per_atom": -3.598, "structure_is_by_analogy": true}, {"formula": "FrF", "space_group": "Fm-3m", "share_of_atoms": 0.182, "formation_energy_eV_per_atom": -2.771, "structure_is_by_analogy": true}], "energy_above_that_mixture_meV_per_atom": 8}, "notes_on_the_results": {"notes": ["The lowest orders that were compared lie within 1 meV per magnetic atom of each other, so in this method the crystal would order only below about 10 K, if at all, unless other pairs of spins couple more strongly.", "The formation energy is relative to bcc Fr (a calculated form, as the solid has never been made), uranium's fitted energy and F₂'s fitted energy.", "The relaxed crystal is itself among the listed phases, one built by analogy with a form of Cs₃UF₇.", "The magnetic order is undecided, since the lowest states are too close to rank with confidence.", "Occupations of the f shells' natural orbitals, out of 1 for each spin, with U = 1 eV on uranium: U, majority 0.99 × 2, 0.10, 0.08, 0.06, 0.05, 0.04 and minority 0.08, 0.06 × 2, 0.05 × 2, 0.02 × 2. These 5f orbitals are found without spin–orbit coupling, which would mix them, so the real states are combinations of them.", "The electrons with a U may settle in several states, and this is the lowest that a search found in this cell.", "The band gap is direct, at a point near k = (0.36, 0, −0.59). Both edges of the gap belong to the majority spin. The valence bands are as high at the zone-boundary point k = (0, 0, 0.5), to within 0.01 eV. Here k is in the reciprocal axes of the conventional cell."]}, "run_times": {"relaxation_and_ground_state": ["r²SCAN+U single point, 10 runs: from 15 s (11 atoms, 32 k-points, light settings) to 2.5 min (11 atoms, 32 k-points, spin-polarised) on 4 vCPUs (Intel Xeon), summing to 12 min.", "r²SCAN+U single point, 4 runs (spin-polarised): from 35 s (22 atoms, 24 k-points, light settings) to 68 s (11 atoms, 144 k-points) on 16 vCPUs, summing to 3.4 min.", "r²SCAN+U search for the lowest filling of the orbitals, 2 runs (11 atoms, 12 k-points, spin-polarised, light settings): 41 to 94 s each on 4 vCPUs (Intel Xeon).", "r²SCAN+U relaxation (11 atoms, 32 k-points, spin-polarised, 8 steps): 2.2 min on 16 vCPUs (Intel Xeon).", "r²SCAN+U single point with band energies, 2 runs (11 atoms, 144 k-points, spin-polarised): 78 s (bands at 35 k-points) and 85 s (bands at 78 k-points) on 16 vCPUs (Intel Xeon).", "r²SCAN+U single point with band energies (11 atoms, 3×3×3 k-mesh, bands at 19 k-points, spin-polarised): 2.3 min on 4 vCPUs (Intel Xeon).", "r²SCAN+U+SOC single point with band energies, 2 runs (11 atoms, 3×3×3 k-mesh): 65 s (bands at 19 k-points) and 7.4 min (with a search for the band edges over many further k-points) on 16 vCPUs.", "Together these used 5.6 vCPU-hours."]}}